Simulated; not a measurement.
{"formula": "As2S3", "space_group": "R-3m", "property": "band gap", "method": {"name": "HSE06, without phonons or spin–orbit coupling, but for the values that name the coupling", "program": "dft", "known_error": "In our tests on 150 semiconductors to which it gave 1 to 4 eV, HSE06 missed the measured gap by 0.3 eV on average, and was up to about 1 eV too narrow in ionic ones."}, "notes": ["In our tests on 16 gaps under 4 eV, HSE06 with the coupling was 0.2 eV narrower than measured on average, and it can be 1 eV narrower in an ionic crystal.", "Coordinates of k are in the reciprocal axes of the conventional cell."], "values": {"band_gap_eV": 1.28, "gap_type": "direct", "valence_top_at": "Γ", "conduction_bottom_at": "Γ", "least_direct_gap_eV": 1.28, "band_gap_with_spin_orbit_eV": 1.22}, "measured": ["Measured on As2S3 (monoclinic, P21/c): band gap 2.5 eV.", "Measured on As2S3 (phase not stated): band gap 2.5 eV (single crystal, indirect, optical absorption).", "Measured on As2S3 (amorphous): optical gap 2.3 eV (absorption edge, glass).", "Measured on As2S3 (phase not stated): smallest direct gap 2.9 eV (single crystal, optical absorption and reflectivity).", "Measured on As2S3 (phase not stated): smallest direct gap 2.8 eV (single crystal, absorption)."], "structure": {"cell": {"a": 3.609, "c": 27.071}, "sites": [["As", "6c", 0, 0, 0.3955], ["S", "3a", 0, 0, 0], ["S", "6c", 0, 0, 0.2211]], "relaxed_in": "r²SCAN+rVV10", "starting_structure": "a calculated one from the Open Quantum Materials Database"}, "ground_state": {"method": "r²SCAN+rVV10", "program": "dft", "energy_above_hull_meV_per_atom": 100, "band_gap_eV": 0.94, "magnetic_order": "none"}, "notes_on_the_results": {"notes": ["The valence bands are as high at a point near k = (0.2, 0, 1.25), to within 0.01 eV.", "The gap with spin–orbit coupling is HSE06's, less the 0.06 eV that the coupling takes from the gap in r²SCAN on this structure.", "The remaining notes are on the crystal's structure and ground state.", "The crystal lies 100 meV per atom above another structure of this formula, a measured one (COD 9008211) in space group P2_1/c."]}, "run_times": {"this_property": ["HSE06 single point with band energies (5 atoms, 169 k-points, bands at 8 k-points): 15 s on 16 vCPUs (AMD EPYC).", "r²SCAN single point, 2 runs (5 atoms): 4 s (100 k-points) and 5 s (432 k-points) on 4 vCPUs (AMD EPYC).", "r²SCAN single point with band energies, 3 runs (5 atoms, 338 k-points): from 6 s (bands at 48 k-points) to 9 s (bands at 145 k-points) on 4 vCPUs (AMD EPYC), summing to 21 s.", "r²SCAN+SOC single point with band energies (5 atoms, 169 k-points, with a search for the band edges over many further k-points): 8 s on 16 vCPUs (AMD EPYC).", "Together these used 8.1 vCPU-minutes.", "Of these, the runs added for a study of the band edges with spin–orbit coupling (methods run: r²SCAN, r²SCAN+SOC) used 4.1 vCPU-minutes.", "A calculation may also rest on runs that weren't added for it."]}}